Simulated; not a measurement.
{"conductor": "Rh (fcc)", "boundary": "Σ75 (7-51)[11-2] symmetric tilt boundary", "disorientation_deg": 23.1, "series": ["The resistance of grain boundaries in Rh (fcc): symmetric tilt about [11-2]", "The resistance of the Σ75 (7-51)[11-2] symmetric tilt boundary in cubic conductors"], "method": "Landauer transmission at zero bias between two semi-infinite perfect crystals, from plane-wave PAW DFT in our DFT code, in r²SCAN, PBEsol and LAK (the meta-GGA of Lebeda, Aschebrock and Kümmel), all on one structure. The junction's potential comes from a slab of 123 atoms, with about 15 Å or more of each crystal, k-points that span 38 Å or more, a Gaussian smearing of 0.1 eV and no search for lower electronic states. The program then solved that slab again with Fermi–Dirac occupations at 300 K, on k-points that it chose for an error of 1% in the resistance (146 inequivalent ones in r²SCAN, where the table of runs counts the first run's). Each crystal's potential comes from a bulk run of its own. The plane waves fade out smoothly around 450 eV in r²SCAN, 360 eV in PBEsol and 570 eV in LAK. The conductance per area, G, is averaged over the electrons' energies at 300 K, with the atoms at rest, and is summed over 528 inequivalent k-points in r²SCAN, which the program refined. With G₁ and G₂ the perfect crystals' ballistic conductances, the specific resistance is 1/G − (1/G₁ + 1/G₂)/2, a formula that takes the arriving electrons' directions to be randomised. 1 fΩ m² is 10⁻¹⁵ Ω m².", "structure_found_by": "The clean boundary is flat, ordered and at 0 K. 8,702 trials on interatomic potentials, ranked by the learned potential PET-MAD, proposed its forms. r²SCAN relaxed the best in a periodic bicrystal, whose boundaries are about 12 Å apart, and this is the lowest that ended soundly, or the simplest that ties with it. It was then set between two perfect crystals at r²SCAN's lattice, which were held at the offset of that bicrystal's grains, and r²SCAN relaxed the 24 Å between them again, in a slab with about 7 Å or more of each.", "tests": "On 15 ordered grain boundaries in 11 conductors, 25 Å of each crystal in the slab changed the resistance by at most 0.5%. Relaxing a region about 10 Å thicker around each of those boundaries changed its resistance by at most 2%. As a second code, SIESTA with TBtrans repeated 200 of our smaller ordered boundaries in PBEsol, on the same structures and by the same formula. Of those, 95 had a guest, and 183 were drawn at random. It gave no result on 2 more. Our DFT code's whole resistance differed from SIESTA's by a median 1.3%, and by at most 20%.", "lab_check": "This method missed its lab check. As a share of what measured polycrystals show for each boundary crossed, which is itself uncertain by up to twofold, the median resistance of clean coincidence boundaries was about 90% in Al, 20% in Cu and 20% in Ni. Against less certain measurements it was about 50% in Au and 80% in Mo. Aluminium's coherent twin resisted 9 times as much as in its one measurement, in each of two programs. Earlier studies by this method missed too, as real boundaries in bulk metals resisted more than the calculated ones.", "results": {"r²SCAN": {"specific_resistance_fOhm_m2": 0.292, "conductance_per_fOhm_m2": 1.387, "perfect_crystal's_ballistic_conductance_per_fOhm_m2": 2.33, "percent_of_channels_reflected": 40.5, "program's_estimate_of_the_k_sum's_error_in_the_conductance_percent": 0.7}, "PBEsol": {"specific_resistance_fOhm_m2": 0.3, "conductance_per_fOhm_m2": 1.367, "perfect_crystal's_ballistic_conductance_per_fOhm_m2": 2.32, "percent_of_channels_reflected": 41.0, "program's_estimate_of_the_k_sum's_error_in_the_conductance_percent": 0.7}, "LAK": {"specific_resistance_fOhm_m2": 0.281, "conductance_per_fOhm_m2": 1.415, "perfect_crystal's_ballistic_conductance_per_fOhm_m2": 2.35, "percent_of_channels_reflected": 39.8, "program's_estimate_of_the_k_sum's_error_in_the_conductance_percent": 0.7}}, "range_across_methods_as_percent_of_their_mean": 6.4, "resistivity_that_one_such_boundary_across_a_line_every_10_nm_would_add_uOhm_cm": {"r²SCAN": 2.92, "PBEsol": 3.0, "LAK": 2.81}, "copper_calculated_likewise": {"boundary": "Σ75 (7-51)[11-2] symmetric tilt boundary", "specific_resistance_fOhm_m2": {"r²SCAN": 0.0891, "PBEsol": 0.0888, "LAK": 0.0923}, "this_boundary's_over_that": {"r²SCAN": 3.3, "PBEsol": 3.4, "LAK": 3.0}}, "the_boundary": {"about": "In r²SCAN, for the clean boundary in the periodic bicrystal. A bond joins atoms within 3.24 Å. An atom is disturbed if its neighbours lie, as a root mean square, over a tenth of the shortest bond from their places in either grain.", "lattice_constants_A": [3.801, 3.801, 3.801], "energy_J_m2": 1.392, "excess_volume_A3_per_A2": 0.27, "repeat's_area_A2": 31.3, "the_boundary's_plane_is": "a mirror", "disturbed_atoms_per_nm2": 35.2, "net_bonds_missing_per_nm2": 12.8, "shortest_distances_A": {"bicrystal": {"Rh–Rh": 2.47}, "bulk": {"Rh–Rh": 2.69}}}, "its_electrons": {"method": "r²SCAN", "percent_reflected_at_0.15_eV_below_the_Fermi_level_at_it_and_0.15_eV_above": [40, 40, 41], "least_and_most_Bader_charge_e": {"between_the_crystals": {"Rh": [-0.02, 0.02]}, "in_the_lower_crystal": {"Rh": 0.0}}}, "structure": {"repeat_in_the_plane_A": [[4.6548, 0.0, 0.0], [-2.3274, 6.7186, 0.0]], "lower_crystal": {"fills_the_heights_below_A": -0.087, "vectors_A": [[-4.6548, 0.0, 0.0], [-2.3274, -6.7186, 0.0], [1.5516, 2.15, 0.4389]], "atoms_A": [["Rh", 0.388, 2.284, 5.838]]}, "atoms_between_A": [["Rh", 3.493, 1.213, 0.125], ["Rh", 0.389, 3.367, 0.561], ["Rh", 1.937, 5.512, 1.021], ["Rh", 1.165, 0.942, 1.449], ["Rh", 2.716, 3.095, 1.876], ["Rh", -0.392, 5.243, 2.331], ["Rh", 3.494, 0.673, 2.758], ["Rh", 0.388, 2.827, 3.182], ["Rh", 1.935, 4.971, 3.657], ["Rh", 1.168, 0.402, 4.08], ["Rh", 2.716, 2.558, 4.49], ["Rh", -0.394, 4.703, 4.98], ["Rh", 3.496, 0.137, 5.397], ["Rh", 0.389, 2.295, 5.796], ["Rh", 1.927, 4.441, 6.296], ["Rh", -1.158, 6.586, 6.717], ["Rh", 2.718, 2.036, 7.093], ["Rh", -0.407, 4.172, 7.629], ["Rh", 1.173, 6.31, 8.039], ["Rh", 0.392, 1.785, 8.385], ["Rh", 1.925, 3.89, 8.977], ["Rh", -1.151, 6.025, 9.363], ["Rh", 2.728, 1.509, 9.651], ["Rh", -0.428, 3.644, 10.351], ["Rh", 1.19, 5.733, 10.728], ["Rh", 0.395, 1.247, 10.89], ["Rh", 2.701, 1.054, 12.115], ["Rh", -1.15, 5.56, 12.115], ["Rh", 1.735, 3.477, 12.115], ["Rh", 0.395, 1.247, 13.339], ["Rh", 1.19, 5.733, 13.502], ["Rh", -0.428, 3.644, 13.878], ["Rh", 2.728, 1.509, 14.579], ["Rh", -1.151, 6.025, 14.867], ["Rh", 1.925, 3.89, 15.253], ["Rh", 0.392, 1.785, 15.844], ["Rh", 1.173, 6.31, 16.19], ["Rh", -0.407, 4.172, 16.6], ["Rh", 2.718, 2.036, 17.137], ["Rh", -1.158, 6.586, 17.513], ["Rh", 1.927, 4.441, 17.933], ["Rh", 0.389, 2.295, 18.434], ["Rh", 3.496, 0.137, 18.832], ["Rh", -0.394, 4.703, 19.25], ["Rh", 2.716, 2.558, 19.74], ["Rh", 1.168, 0.402, 20.149], ["Rh", 1.935, 4.971, 20.573], ["Rh", 0.388, 2.827, 21.048], ["Rh", 3.494, 0.673, 21.471], ["Rh", -0.392, 5.243, 21.899], ["Rh", 2.716, 3.095, 22.354], ["Rh", 1.165, 0.942, 22.781], ["Rh", 1.937, 5.512, 23.209], ["Rh", 0.389, 3.367, 23.669], ["Rh", 3.493, 1.213, 24.105]], "upper_crystal": {"fills_the_heights_above_A": 24.316, "vectors_A": [[4.6548, 0.0, 0.0], [2.3274, 6.7186, 0.0], [-1.5516, -2.15, 0.4389]], "atoms_A": [["Rh", 1.939, 4.434, 17.953]]}}, "run_times": ["r²SCAN relaxation between two leads, in our DFT code (87 atoms): 14 s on one H200.", "r²SCAN transmission in our DFT code (123 atoms): 282 s on one H200.", "PBEsol transmission in our DFT code (123 atoms): 214 s on one H200.", "LAK transmission in our DFT code (123 atoms): 363 s on one H200."]}